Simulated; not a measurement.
{"formula": "Mg2C", "space_group": "Fm-3m", "property": "point defect", "of": {"defect": "Si on C's site"}, "method": {"name": "DD-RSH-CAM supercell at one k-point, with the atoms held where r²SCAN left them after a search in PBEsol, and corrected for its size", "program": "VASP 6.6.1, with our DFT code for the band gap and the permittivities, and pydefect 0.10.1 for the correction", "known_error": "This sort of defect wasn't checked systematically, but donors' levels deeper than 0.1 eV were 0.4 eV from measured ones on average, and anion vacancies' 0.2 eV."}, "notes": ["An electron that might trap itself beside it wasn't sought. Only the nearest neighbours are listed, so longer bonds may be left out.", "The remaining notes are on the crystal's structure and ground state.", "The gap in r²SCAN is typically 20 to 30% too narrow, by our tests."], "caution": "Some of these results are doubtful; see the notes after them.", "structure": {"cell": {"a": 5.422}, "sites": [["Mg", "8c", 0.25, 0.25, 0.25], ["C", "4a", 0, 0, 0]], "relaxed_in": "r²SCAN", "starting_structure": "a calculated one from the Materials Cloud three-dimensional crystals database, as copied in the data set Massive Atomic Diversity"}, "values": {"host_band_gap_eV": 1.55, "stable_charges": [1, 0], "transition_levels": [{"charges": "+1/0", "above_valence_band_eV": 0.08, "below_conduction_band_eV": 1.47}]}, "ground_state": {"method": "r²SCAN", "program": "our DFT code", "energy_above_hull_meV_per_atom": 161, "magnetic_order": "none"}, "notes_on_the_results": {"notes": ["Charges from +4 to −2 were calculated, in a supercell of 60 atoms whose images lie 10.1 Å apart. There, at one mean-value k-point, away from Γ, VASP relaxed 22 defect structures with PBEsol, and then, with r²SCAN, the best at each charge that the defect held. A relaxation stops, often at its first step in the second functional, once it is predicted to gain under 4 meV more in the first or 8 meV in the second, and that gain is counted. One that runs out of steps may have up to 50 meV left. The size correction (after Kumagai and Oba) uses a static permittivity of 15.1.", "VASP then ran DD-RSH-CAM on three of the defect's structures and on the perfect cell, with the atoms held. Those are the states that were stable in r²SCAN or might become so, and the hybrid hasn't tested any other charge. The valence-band top is the perfect cell's highest level, moved by r²SCAN's step from its k-point to the true top, and the gap of 1.5 eV is DD-RSH-CAM's by our DFT code. DD-RSH-CAM's share of exact exchange falls from 100% at short range to 13% at long range, which is the inverse of the crystal's electronic permittivity, and is half way between at 0.4 Å.", "As the Fermi level rises through the gap, the defect's charge goes from +1 to 0. (+1/0) lies 0.08 eV above the valence-band top and 1.47 eV below the conduction-band bottom. No negative state was found to be stable in the gap.", "Counting from the valence-band top, the study from r²SCAN's energies, in HSE06's gap of 1.4 eV, has (+1/0) at 0.15 eV. That puts (+1/0) 1.24 eV below HSE06's conduction-band bottom. Not all of that study's levels are settled.", "At a charge of 0, it has 8 Mg at 2.50 Å, where C had 8 Mg at 2.35 Å. At a charge of +1, with one unpaired electron and 43% of the atoms' spin on one Si and two C, it has 8 Mg at 2.51 to 2.54 Å, where C had 8 Mg at 2.35 Å.", "The level (+1/0) lies so near the valence-band top that the charge +1 may not be stable."]}, "run_times": {"this_property": ["Our DFT code, r²SCAN DFPT permittivity and Born charges with their ground state (3 atoms, 7×7×7 k-mesh, further k-points of its own for the field's response): 6 s on 4 vCPUs (Intel Xeon 6975P-C).", "Our DFT code, RPA@r²SCAN dielectric matrix at one q-point with its ground state (3 atoms, 2×2×2 k-mesh, 358 empty bands, 150 eV screening cutoff): 2 s on 4 vCPUs (AMD EPYC).", "Our DFT code, DD-RSH-CAM single point (3 atoms, 7×7×7 k-mesh): 6 s on 16 vCPUs (AMD EPYC).", "Our DFT code, DD-RSH-CAM's screened stand-in single point with band energies (3 atoms, 7×7×7 k-mesh, bands at 3 k-points): 13 s on 16 vCPUs (AMD EPYC).", "Our DFT code, r²SCAN single point (3 atoms, 6×6×6 k-mesh): 4 s on 4 vCPUs (AMD EPYC).", "Our DFT code, HSE06 single point with band energies, 2 runs (3 atoms, 7×7×7 k-mesh): 7 s (bands at 1 k-point) and 10 s (bands at 3 k-points) on 16 vCPUs (AMD EPYC).", "Our DFT code, r²SCAN single point with band energies (3 atoms, 432 k-points, bands at 4 k-points): 4 s on 4 vCPUs (AMD EPYC).", "Our DFT code, r²SCAN DFPT Γ-point phonons, permittivity and Born charges with their ground state (3 atoms, 7×7×7 k-mesh, further k-points of its own for the field's response): 9 s on 4 vCPUs (AMD EPYC).", "pydefect, finite-size charge corrections, 26 runs: 2 to 3 s each on 4 vCPUs, summing to 53 s.", "Its runs, timed or not, include those on the perfect crystal, and the semilocal search for the defect's structures."]}}